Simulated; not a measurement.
{"formula": "Ag2HgCl4", "space_group": "I-4", "property": "Bader charges", "method": {"name": "r²SCAN+rVV10, with Bader's analysis of the density", "program": "our DFT code", "known_error": "In our tests on over 100 crystals, our DFT code's and VASP's mean charges of an element differed by 0.01 e in the median, and by about 0.3 e at most, in perchlorates, where our DFT code's match a calculation with all the electrons."}, "notes": ["A Bader charge is not an oxidation state: in a salt it's usually smaller, and in an alloy it also counts how the atoms share the space.", "Our own script averages the atoms' charges, and gives any maximum of the density on a bond between two like atoms of a non-metal or metalloid to those atoms.", "The values leave out spin–orbit coupling.", "The remaining notes are on the crystal's structure and ground state.", "r²SCAN+rVV10 puts Cu's and Ag's filled d levels too high, so such a compound's gap is typically 1 to 2 eV too narrow, and can close."], "caution": "The crystal's structure or ground state is in some doubt; see the notes after the results.", "values": {"mean_charges_e": {"Ag": 0.61, "Hg": 0.9, "Cl": -0.53}, "mean_basin_volumes_Å3": {"Ag": 20.6, "Hg": 21.2, "Cl": 26.3}}, "structure": {"cell": {"a": 6.564, "c": 7.774}, "sites": [["Ag", "2a", 0, 0, 0], ["Ag", "2c", 0, 0.5, 0.25], ["Hg", "2b", 0, 0, 0.5], ["Cl", "8g", 0.2302, 0.2608, 0.6424]], "relaxed_in": "r²SCAN+rVV10", "starting_structure": "a calculated one from the Open Quantum Materials Database"}, "ground_state": {"method": "r²SCAN+rVV10", "program": "our DFT code", "energy_above_hull_meV_per_atom": 71, "magnetic_order": "none"}, "notes_on_the_results": {"notes": ["The remaining notes are on the crystal's structure and ground state.", "The crystal's relaxation moved far from the starting structure."]}, "run_times": {"this_property": ["Our DFT code, r²SCAN+rVV10 single point with Bader charges (7 atoms, 6×6×6 k-mesh): 23 s on 4 vCPUs (Intel Xeon)."]}}